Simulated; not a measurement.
{"formula": "WFe2Ni", "space_group": "I-4m2", "property": "electric field gradients and quadrupole couplings", "method": {"name": "r²SCAN", "program": "our DFT code", "known_error": "In our tests on 74 crystals, none a known magnet or with a U, 83 quadrupole couplings lay typically 10% from the measured ones, but small ones can be far off, and in four salts with nearly degenerate d orbitals Fe's Mössbauer splittings were mostly 1.6 to 3 times too large."}, "notes": ["The gradients are for atoms at rest. Vzz is the tensor's principal value of largest size. A coupling is the size of eQVzz/h, for the isotope's tabulated quadrupole moment Q (Stone, IAEA, INDC(NDS)-0833, 2021). A site's number counts its element's sites in the structure's order.", "Spin–orbit coupling is left out, which can move the gradients at and beside W. In our tests it moved some heavy elements' by next to nothing, and Bi's in Bi₂Se₃ by over half.", "The gradient at Ni is less sure than the known error says. In our repeats of gradients over 0.3 × 10²¹ V/m² that passed our other checks, our DFT code's and VASP's sizes differed by over a quarter at 17 of 48 sites of Ni and 12 of 44 of Ir, against 4% of all others.", "We haven't compared a gradient at W with measurement, so the known error doesn't cover it.", "The gradients are those of the magnetic state, whose order, uneven filling of the orbitals or slight distortion can give a site a gradient or an asymmetry that the structure's symmetry forbids. Where it makes a site's atoms differ, the largest is given. An NQR line leaves out the hyperfine field of that order, which would split it.", "The remaining notes are on the crystal's structure and ground state.", "r²SCAN puts the magnetic metals Cr, Fe and Co too low in energy beside many of their compounds, so one that has been made can seem unstable, most of all where that element is among its competing phases.", "r²SCAN can give a metal moments that are too large, or that the real one lacks, and can choose the wrong order."], "caution": "Some of these results are doubtful; see the notes after them.", "values": {"sites": {"W": {"Vzz_1e21_V_per_m2": 4.34, "asymmetry": 0.0}, "Fe1": {"Vzz_1e21_V_per_m2": 3.45, "asymmetry": 0.0}, "Fe2": {"Vzz_1e21_V_per_m2": -2.03, "asymmetry": 0.0}, "Ni": {"Vzz_1e21_V_per_m2": -1.02, "asymmetry": 0.0, "Vzz_axis": "along c", "isotope": "61Ni", "quadrupole_coupling_size_MHz": 4.01, "highest_NQR_line_MHz": 2.0}}}, "structure": {"cell": {"a": 3.701, "c": 7.058}, "sites": [["W", "2a", 0, 0, 0], ["Fe", "2b", 0, 0, 0.5], ["Fe", "2c", 0, 0.5, 0.25], ["Ni", "2d", 0, 0.5, 0.75]], "relaxed_in": "r²SCAN", "starting_structure": "a calculated one from the Alexandria database"}, "ground_state": {"method": "r²SCAN", "program": "our DFT code", "energy_above_hull_meV_per_atom": 203, "magnetic_order": "ferromagnetic"}, "notes_on_the_results": {"notes": ["By Löwdin's projections, Ni's d orbitals hold 8.78 electrons, and dxy + dx²−y² − (dxz + dyz)/2 − dz² is −0.02, with z along the axis of Vzz. These counts move charge from anions to cations, so they compare only between sites with like neighbours, and to about 0.03 electron. A positive imbalance makes Vzz more positive, but uneven p orbitals, which aren't counted, often outweigh it.", "At W, Fe1 and Fe2, a coarser mesh of k-points may change the gradient by up to a quarter, or by 0.04 × 10²¹ V/m² where it is small."]}, "run_times": {"this_property": ["Our DFT code, r²SCAN single point with electric field gradients, 2 runs (4 atoms, spin-polarised): 2.0 min (8,192 k-points) and 2.1 min (21,296 k-points) on 16 vCPUs (Intel Xeon).", "Our DFT code, r²SCAN single point (4 atoms, 4,500 k-points, spin-polarised): 4.5 min on 4 vCPUs (Intel Xeon).", "Together these used 84 vCPU-minutes."]}}